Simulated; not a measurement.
{"formula": "BaAg2Hg2O4", "space_group": "P4/nbm", "property": "band gap", "method": {"name": "HSE06, without phonons or spin–orbit coupling, but for the values that name the coupling", "program": "dft", "known_error": "In our tests on 80 compounds of Cu or Ag, HSE06 missed the measured gap by 0.35 eV on average, and was usually too narrow."}, "notes": ["The change that spin–orbit coupling makes to the gap is from HSE06 made self-consistent with it."], "structure": {"origin_choice": 2, "cell": {"a": 6.821, "c": 7.091}, "sites": [["Ag", "4e", 0, 0, 0], ["Ba", "2b", 0.25, 0.25, 0.5], ["Hg", "4h", 0.75, 0.25, 0.2795], ["O", "8m", 0.0419, 0.9581, 0.2887]], "relaxed_in": "r²SCAN", "starting_structure": "a measured one from the Crystallography Open Database"}, "values": {"band_gap_eV": 2.04, "gap_type": "indirect", "valence_top_at": "Z", "conduction_bottom_at": "Γ", "least_direct_gap_eV": 2.46, "least_direct_gap_at": "Γ", "band_gap_with_spin_orbit_eV": 1.96, "least_direct_gap_with_spin_orbit_eV": 2.37}, "ground_state": {"method": "r²SCAN", "program": "dft", "energy_above_hull_meV_per_atom": 0, "band_gap_eV": 1.47, "band_gap_with_spin_orbit_eV": 1.39, "magnetic_order": "none"}, "run_times": {"this_property": ["HSE06 single point with band energies, 2 runs (18 atoms): 27 s (3×3×3 k-mesh, bands at 1 k-point) and 53 s (54 k-points, bands at 3 k-points) on 16 vCPUs (AMD EPYC).", "HSE06+SOC single point with band energies (18 atoms, 3×3×3 k-mesh, bands at 1 k-point): 3.5 min on 16 vCPUs (AMD EPYC).", "Together these used 78 vCPU-minutes."]}}